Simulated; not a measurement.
{"formula": "TaCo2B", "space_group": "P2_1/c", "property": "orbital make-up of the electronic states", "method": {"name": "r²SCAN, with Löwdin's projections of the states", "program": "our DFT code", "known_error": "In our tests on 61 crystals, our DFT code and VASP agreed within 0.05 eV on a centre and 1 point on a share nine times in ten, but another choice of orbitals often changes a share by 10 to 60% of itself, and typically moves a centre by 0.1 eV, or by 0.3 for an early metal's d and 0.7 for a metal's p."}, "notes": ["Our DFT code projects the states on free atoms' orbitals, made orthogonal by Löwdin's method, and our own script averages over energy, so counts and shares are approximate.", "A shell's centre is the mean energy of the middle 80% of its filled states, over all its element's atoms, and its marks are the means around their 10% and 90% points. Its count includes its share of the bonds, so a formally empty shell has one too.", "Energies are from the Fermi level, and states are counted down to −12 eV, or −17 for Ta 5d and B 2p. A shell may have gaps between its marks, so its centre is a mean and needn't be a level. Weight in a distant band can pull a mark far out, and the centre too.", "Densities of states are of both spins, and are converged to about 5%, except beside narrow peaks and in dips. Those at the Fermi level are averaged over about 0.1 eV, so beside a steep edge they take in its tail.", "The rest of the states lies in shells that aren't named, such as most elements' outer s, or in no orbital, as between the atoms. Most metals' empty p shells aren't projected on, so their neighbours' counts and shares take in part of that weight.", "These states are calculated without spin–orbit coupling, which would split Ta 5d.", "The remaining notes are on the crystal's structure and ground state.", "r²SCAN puts the magnetic metals Cr, Fe and Co too low in energy beside many of their compounds, so one that has been made can seem unstable, most of all where that element is among its competing phases.", "r²SCAN can give a metal moments that are too large, or that the real one lacks, and can choose the wrong order."], "values": {"filled_shells": {"Ta 5d": {"electrons_per_atom": 4.0, "centre_eV": -3.24, "lower_mark_eV": -6.6, "upper_mark_eV": -1.0}, "Co 3d": {"electrons_per_atom": 7.8, "centre_eV": -2.5, "lower_mark_eV": -4.7, "upper_mark_eV": -0.8}, "B 2p": {"electrons_per_atom": 2.8, "centre_eV": -4.36, "lower_mark_eV": -6.7, "upper_mark_eV": -1.5}}, "states_at_the_fermi_level_per_eV_per_atom": 0.34, "mean_states_per_eV_per_atom_in_ranges_from_the_fermi_level": {"−1.5 to 0 eV": 0.91, "−0.3 to 0 eV": 0.44, "0 to 0.3 eV": 0.34, "0 to 1.5 eV": 0.61}, "shares_at_the_fermi_level_percent": {"Co 3d": 67, "Ta 5d": 20, "B 2p": 8, "the rest": 6}, "states_at_the_fermi_level_per_eV_per_atom_of_its_element": {"Ta 5d": 0.27, "Co 3d": 0.45, "B 2p": 0.1}}, "structure": {"cell": {"a": 4.576, "b": 6.387, "c": 6.232, "beta": 110.31}, "sites": [["Ta", "4e", 0.1165, 0.2328, 0.0286], ["Co", "4e", 0.2843, 0.556, 0.8464], ["Co", "4e", 0.3038, 0.5555, 0.3009], ["B", "4e", 0.4505, 0.7247, 0.6145]], "relaxed_in": "r²SCAN", "starting_structure": "a calculated one from the Materials Cloud three-dimensional crystals database, as copied in the data set Massive Atomic Diversity"}, "ground_state": {"method": "r²SCAN", "program": "our DFT code", "energy_above_hull_meV_per_atom": 27, "magnetic_order": "antiferromagnetic"}, "notes_on_the_results": {"notes": ["Within 1.5 eV of the Fermi level the density of states, per eV and atom and averaged over about 0.1 eV, is highest (1.31) at −1.20 eV. Within 1.5 eV of the Fermi level it is lowest (0.32) at +0.20 eV."]}, "run_times": {"this_property": ["Our DFT code, r²SCAN single point with density of states (32 atoms, 150 k-points, 1,100-point k-mesh for the density of states, spin-polarised): 7.4 min on 16 vCPUs (AMD EPYC)."]}}